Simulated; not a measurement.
{"fragment": "MoO(CH3)Cl", "formula": "MoCH3OCl", "face": "Mo(110)", "about": "Part of a network of reactions for the thermal atomic layer deposition of Mo on itself. The slab was cut from the crystal at rev-vdW-DF2's lattice (a = 3.149 Å), and is 6.7 Å thick, with its lowest 50% of atoms held. In rev-vdW-DF2's tests of this slab with Cl, CO and an adatom, a finer k-mesh than the energies' moved an energy of adsorption by up to 0.03 eV (1.5%), a wider cell (where the site was the same) by 0.02 eV (0.8%), and more held layers by 0.02 eV (0.9%), where the percentages are of those energies' mean size. ", "method": "Plane-wave PAW DFT. rev-vdW-DF2 made the structures and vibrations, from starts that learned potentials proposed, and r²SCAN+rVV10, optB88-vdW and RPBE are single points on those structures. optB88-vdW is close kin to rev-vdW-DF2, so their agreement shows little, and RPBE has no dispersion, so it binds large fragments too weakly. A star marks what is adsorbed. Each fragment is alone in its cell on a clean face, where a film that grows is crowded and rough. Energies are electronic, with no zero-point energy unless they say so. The slab is Mo64, with its lowest 32 atoms held, in a cell of 1.12 nm² by 25 Å, with a dipole correction. Its k-mesh is 2×2 shifted for structures and 3×3 for energies, which are extrapolated from a Gaussian smearing of 0.2 eV. Each energy had a search for lower electronic states. rev-vdW-DF2's also tested for a magnet, and the other methods have spin only where it found one. Free molecules and solids were relaxed in rev-vdW-DF2 too, in cells and meshes of their own, and each method has one cutoff for them and the slab. Atoms count as bonded within 1.22 times the sum of their covalent radii plus 0.1 Å, and hollows of different stacking aren't told apart. Wavenumbers are with the slab held still, so by the reduced mass the stretch of a bond to one of its atoms is too low, by up to about half where that atom is much the lighter.", "search": "The learned potential PET-MAD relaxed 112 starts, which were made by docking it at random sites. It then tried 64 changes to the lowest. Another learned potential relaxed 144 more starts. DFT relaxed 5 of the proposed structures.", "known_errors": ["Against 9 binding energies of H, O and small molecules on Ru, Rh and Ir, derived from measurements, the mean absolute error was 0.33 eV (29% of the mean size) in rev-vdW-DF2, 0.49 (43%) in r²SCAN+rVV10, 0.33 (29%) in optB88-vdW and 0.29 (25%) in RPBE. In rev-vdW-DF2, all of them were too strong. RPBE's error is mostly that of NH₃ and two alkanes, which it binds too weakly or not at all. In rev-vdW-DF2, 7 differences between them of over 0.2 eV (0.61 on average) were 25% off, and 100% had the right sign. So rev-vdW-DF2 missed our pass mark (0.2 eV and 25%, with differences under 50% off and 85% right in sign). Trends between faces are barely tested. No measured case had a halogen, a precursor or a large ligand, or was on Mo or a compound.", "In all 26 whole reactions that were checked against tabulated enthalpies (of metal halides, carbonyls and RuO₄), all four methods put the way from the gaseous precursor to the film too far uphill, by a mean 1.6 to 1.9 eV a molecule (47% to 57% of the mean size). Their spread doesn't show this error, and how it's shared among the steps is unknown.", "A random 75 early fragments were searched again, about three times as hard and from another seed. In rev-vdW-DF2 that found a state over 0.1 eV lower (3% of a mean formation energy) in 6 of them, by at most 0.8 eV. The larger ones among them had had about 50 to 65 starts on PET-MAD, where later ones have 112."], "first_starts_that_became_something_else_on_PET-MAD": {"MoO(CH3)* + Cl*": 39, "MoOCl* + CH3*": 9, "Mo(CH3)Cl* + O*": 5, "MoHO(CH2)Cl*": 1}, "formation_energy_eV": {"reaction": "Mo(solid) + CH4(g) + HCl(g) + H2O(g) → MoO(CH3)Cl* + 2 H2(g)", "rev-vdW-DF2": -2.09, "r²SCAN+rVV10": -2.36, "optB88-vdW": -2.25, "RPBE": -0.76, "range": "1.60 eV, 86% of their mean size (0.27 eV without RPBE)", "signs": "agree"}, "in_rev-vdW-DF2": {"bonded": "Mo to 4 Mo; C to 1 Mo; H to 1 Mo; Cl to 3 Mo; O to 3 Mo", "bonds_to_the_slab_Å": {"Mo1–Mo(s)": [2.42, 2.52, 2.62, 3.1], "C2–Mo(s)": [2.46], "H4–Mo(s)": [2.1], "Cl6–Mo(s)": [2.65, 2.67, 2.84], "O7–Mo(s)": [2.1, 2.11, 2.17]}, "own_bonds_Å": {"Mo1–C2": 2.17, "C2–H3": 1.1, "C2–H4": 1.15, "C2–H5": 1.1, "Mo1–Cl6": 2.62, "Mo1–O7": 2.22}, "bader_charge_e": -1.54, "bader_charges_e": {"Mo1": 0.68, "C2": -0.47, "H3": 0.02, "H4": -0.05, "H5": 0.02, "Cl6": -0.62, "O7": -1.12}, "work_function_eV": {"clean": 4.84, "with_it": 4.35}, "d_band_centre_of_the_bonded_atoms_when_clean_eV": -0.21, "largest_move_of_a_slab_atom_Å": 0.2, "wavenumbers_cm-1": "56 99 110 129 144 193 214 258 319 338 348 445 467 548 611 1239 1254 1384 2400 2913 2981", "poses_and_their_eV_above_it_on_the_structures_mesh": [["Mo to 4 Mo; C to 1 Mo; H to 1 Mo; Cl to 3 Mo; O to 3 Mo", 0.0], ["Mo to 4 Mo; C to 2 Mo; H to 1 Mo; Cl to 3 Mo; O to 2 Mo", 0.02], ["Mo to 4 Mo; Cl to 2 Mo; O to 3 Mo", 0.21]], "structure_Å": "Mo1 0.00 0.00 1.87; C2 -1.48 1.37 2.66; H3 -0.98 2.15 3.26; H4 -2.25 1.98 2.06; H5 -2.13 0.75 3.32; Cl6 2.55 0.51 2.19; O7 0.62 -2.07 1.37; Mo(s) 2.15 -1.37 0.11; Mo(s) 1.16 1.34 0.07; Mo(s) -0.76 -1.30 -0.03; Mo(s) -1.55 1.30 0.20; Mo(s) 3.93 1.23 0.05; Mo(s) 0.32 -3.81 0.12"}, "doubts": ["Some of these results are doubtful; see the notes after them."], "notes_on_the_results": {"doubts": ["In DFT 2 of its 5 starts didn't stay whole, and the lowest of those became MoO(CH3)* + Cl*, so this minimum may be a high and short-lived one, whose energy is no guide to how strongly the face binds it."]}, "run_times": ["a search for a fragment's poses with the learned potential PET-MAD (71 atoms): 444 s on 16 vCPUs (AMD EPYC).", "relaxations with a learned potential, and not DFT (71 atoms): 10 s on one shared H100.", "rev-vdW-DF2 relaxation of a slab, 6 runs (64 to 71 atoms): 29 to 624 s each on 16 vCPUs (AMD EPYC, Intel Xeon).", "rev-vdW-DF2 single point on a slab, with a search for lower electronic states, 4 runs (64 to 71 atoms): 20 to 1,738 s each on 16 vCPUs (AMD EPYC, Intel Xeon).", "r²SCAN+rVV10 single point on a slab, with a search for lower electronic states, 2 runs (64 to 71 atoms): 166 to 337 s each on 16 vCPUs (AMD EPYC, Intel Xeon).", "optB88-vdW single point on a slab, with a search for lower electronic states, 2 runs (64 to 71 atoms): 41 to 156 s each on 16 vCPUs (AMD EPYC).", "RPBE single point on a slab, with a search for lower electronic states, 2 runs (64 to 71 atoms): 45 to 75 s each on 16 vCPUs (AMD EPYC, Intel Xeon).", "rev-vdW-DF2 force constants of an adsorbate by finite differences in the DFT code, 2 runs (71 atoms): 305 to 600 s each on 16 vCPUs (AMD EPYC, Intel Xeon)."]}